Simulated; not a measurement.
{"formula": "V6Ga5", "space_group": "P6_3/mmc", "property": "surface energy and work function", "of": {"face": "(1 0 -1 0)", "terminations": ["2 Ga, with 2 V at 0.34 Å beneath it as cut", "V, with Ga at 0.15 Å beneath it as cut"]}, "method": {"name": "r²SCAN on a slab", "program": "dft", "known_error": "In our r²SCAN tests on four faces of Fe and Ni, work functions were 0.25 to 1.0 eV too low, and Fe's mean surface energy matched measurement; other magnets' are untested."}, "notes": ["The surface stress is rough: in our test on one face of a metal, it went from 0.8 to 1.9 N/m with the mesh and the thickness.", "The moments are sizes, for each element's outermost atoms, however deep those lie. Each is within a sphere whose radius is about 0.4 of its atom's shortest bond, so a change in that bond at the face changes the value by that alone.", "The cut breaks 32.5 V–Ga (2.56 to 2.74 Å), 18.6 Ga–Ga (3.19 to 3.31 Å) and 9.3 V–V (2.82 Å) bonds per nm², for the two new faces together.", "The slab's two sides differ, so its energy and stress are their means, and any pair of numbers is in the order of the terminations.", "The slab is bare and stoichiometric. A learned potential (PET-OMat) chose its cut and starting positions, from which r²SCAN relaxed it, with its middle held. A reconstruction may have been missed, and no other thickness was tried.", "The remaining notes are on the crystal's structure and ground state.", "r²SCAN can give a metal moments that are too large, or that the real one lacks, and can choose the wrong order."], "caution": "Some of these results are doubtful; see the notes after them.", "values": {"mean_surface_energy_J_per_m2": 2.08, "work_function_eV": [4.75, 3.96], "mean_tensile_surface_stress_averaged_over_directions_N_per_m": 0.7, "outer_atoms_move_out_from_slab_middle_A": [{"Ga": -0.01}, {"V": -0.03}], "moment_within_spheres_of_topmost_atoms_μB": [{"V": 1.6}, {"V": 2.25}], "their_moment_within_spheres_in_the_crystal_μB": [{"V": 0.88}, {"V": 1.21}]}, "structure": {"cell": {"a": 8.443, "c": 5.105}, "sites": [["V", "6g", 0.5, 0, 0], ["V", "6h", 0.1565, 0.313, 0.25], ["Ga", "2a", 0, 0, 0], ["Ga", "2c", "1/3", "2/3", 0.25], ["Ga", "6h", 0.7964, 0.5928, 0.25]], "relaxed_in": "r²SCAN", "starting_structure": "a calculated one from the Materials Project", "slab": {"atoms": 44, "thickness_A": 14.6, "surface_cell": {"a": 5.11, "b": 8.44, "gamma": 90.0}}}, "ground_state": {"method": "r²SCAN", "program": "dft", "energy_above_hull_meV_per_atom": 32, "magnetic_order": "ferrimagnetic", "kind_of_order_is_decided_in_this_method": false}, "notes_on_the_results": {"notes": ["The slab was started in the crystal's magnetic order, and no other was tried, but the spins of some V atoms near a face turned over.", "Another cut of this face, which the learned potential puts about as low or lower, wasn't calculated to the end or failed a check.", "The remaining notes are on the crystal's structure and ground state.", "The magnetic order is undecided, since the lowest states are too close to rank with confidence.", "In its magnetic order, a distortion shifts atoms by up to 0.01 Å, which is averaged out in the structure that is given."]}, "run_times": {"this_property": ["The learned potential PET-OMat, first guess at the structure, which DFT may not use (22 atoms): 12 s on 4 vCPUs (AMD EPYC).", "The learned potential PET-OMat, screening and relaxations of candidate slabs, 3 runs (at most 96 atoms): from 57 s (1 face) to 4.1 min (7 faces) on 16 vCPUs (AMD EPYC), summing to 7.2 min.", "r²SCAN relaxation in a fixed cell, 5 runs (spin-polarised, cell with vacuum): from 5.6 min (44 atoms, 40 k-points, 8 steps) to 19 min (66 atoms, 25 k-points, 8 steps) on 16 vCPUs (AMD EPYC), summing to 51 min.", "r²SCAN single point, 8 runs (spin-polarised): from 75 s (22 atoms, 637 k-points) to 11 min (66 atoms, 49 k-points, cell with vacuum) on 16 vCPUs (AMD EPYC), summing to 40 min.", "Together these used 26 vCPU-hours.", "These runs were for 5 cuts of its faces together."]}}